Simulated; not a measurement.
{"formula": "CoNi2PdN", "space_group": "P4/mmm", "property": "orbital make-up of the electronic states", "method": {"name": "r²SCAN, with Löwdin's projections of the states", "program": "our DFT code", "known_error": "In our tests on 61 crystals, our DFT code and VASP agreed within 0.05 eV on a centre and 1 point on a share nine times in ten, but another choice of orbitals often changes a share by 10 to 60% of itself, and typically moves a centre by 0.1 eV, or by 0.3 for an early metal's d and 0.7 for a metal's p."}, "notes": ["Our DFT code projects the states on free atoms' orbitals, made orthogonal by Löwdin's method, and our own script averages over energy, so counts and shares are approximate.", "A shell's centre is the mean energy of the middle 80% of its filled states, over all its element's atoms, and its marks are the means around their 10% and 90% points. Its count includes its share of the bonds, so a formally empty shell has one too.", "What a shell has below the lowest energy that is counted, as in the 2s bands of N, O and F, is left out, so its count can be short.", "Energies are from the Fermi level, and states are counted down to −12 eV. A shell may have gaps between its marks, so its centre is a mean and needn't be a level. Weight in a distant band can pull a mark far out, and the centre too.", "Densities of states are of both spins, and are converged to about 5%, except beside narrow peaks and in dips. Those at the Fermi level are averaged over about 0.1 eV, so beside a steep edge they take in its tail.", "The rest of the states lies in shells that aren't named, such as most elements' outer s, or in no orbital, as between the atoms. Most metals' empty p shells aren't projected on, so their neighbours' counts and shares take in part of that weight.", "The remaining notes are on the crystal's structure and ground state.", "r²SCAN can give a metal moments that are too large, or that the real one lacks, and can choose the wrong order."], "values": {"filled_shells": {"Co 3d": {"electrons_per_atom": 7.5, "centre_eV": -2.87, "lower_mark_eV": -5.5, "upper_mark_eV": -0.7}, "Ni 3d": {"electrons_per_atom": 8.7, "centre_eV": -2.03, "lower_mark_eV": -4.5, "upper_mark_eV": -0.6}, "Pd 4d": {"electrons_per_atom": 9.4, "centre_eV": -2.79, "lower_mark_eV": -4.4, "upper_mark_eV": -0.9}, "N 2p": {"electrons_per_atom": 4.3, "centre_eV": -6.61, "lower_mark_eV": -8.1, "upper_mark_eV": -2.3}}, "states_at_the_fermi_level_per_eV_per_atom": 0.82, "mean_states_per_eV_per_atom_in_ranges_from_the_fermi_level": {"−1.5 to 0 eV": 1.49, "−0.3 to 0 eV": 0.82, "0 to 0.3 eV": 0.8, "0 to 1.5 eV": 0.53}, "shares_at_the_fermi_level_percent": {"Ni 3d": 49, "Co 3d": 28, "Pd 4d": 13, "N 2p": 5, "the rest": 5}, "states_at_the_fermi_level_per_eV_per_atom_of_its_element": {"Co 3d": 1.13, "Ni 3d": 1.01, "Pd 4d": 0.54, "N 2p": 0.21}}, "structure": {"cell": {"a": 3.796, "c": 3.741}, "sites": [["Co", "1a", 0, 0, 0], ["Ni", "2e", 0, 0.5, 0.5], ["Pd", "1c", 0.5, 0.5, 0], ["N", "1b", 0, 0, 0.5]], "relaxed_in": "r²SCAN", "starting_structure": "a calculated one from the Alexandria database"}, "ground_state": {"method": "r²SCAN", "program": "our DFT code", "energy_above_hull_meV_per_atom": 1, "magnetic_order": "ferromagnetic"}, "notes_on_the_results": {"notes": ["Within 1.5 eV of the Fermi level the density of states, per eV and atom and averaged over about 0.1 eV, is highest (2.00) at −1.35 eV. It stays above half of that from −2.12 to −0.28 eV, which reaches beyond those 1.5 eV. Within 1.5 eV of the Fermi level it is lowest (0.17) at the upper end of that range."]}, "run_times": {"this_property": ["Our DFT code, r²SCAN single point with density of states (5 atoms, 810 k-points, 5,202-point k-mesh for the density of states, spin-polarised): 40 s on 16 vCPUs (AMD EPYC)."]}}